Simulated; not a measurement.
{"formula": "BiO(IO3)", "space_group": "Pca2_1", "property": "relaxed structure and ground state", "method": {"name": "PBEsol", "program": "VASP 6.6.1", "in_general": "The crystal is relaxed with density functional theory in VASP, a plane-wave PAW code, using PBEsol, a GGA functional, with spin. DFT starts from a learned potential's guess (PET-MAD or PET-OMat) where that lies near the starting structure, and from the starting structure too where the guess goes far. A few collinear magnetic orders are tried wherever a moment survives, and the relaxation keeps the starting symmetry unless such an order lowers it. All this is at 0 K, for perfectly ordered crystals, without zero-point energy, spin–orbit coupling, a Hubbard U or long-range dispersion forces. VASP gives the energies, forces and stresses, and our own optimiser moves the atoms and the cell, with the stress corrected for the finite cutoff.", "caveats": ["Spin–orbit coupling, which is left out, may narrow this gap. In our tests on 266 insulators with bismuth, pooled over methods from PBE and r²SCAN to hybrids and G₀W₀, it took 0.45 eV off the gap in the median, and up to 1.7."]}, "values": {"volume_Å3_per_atom": 14.62, "density_g_per_cm3": 7.57, "formation_energy_eV_per_atom": -0.843, "band_gap_eV": 2.26, "least_direct_gap_eV": 2.5, "magnetic_order": "none"}, "structure": {"cell": {"a": 5.598, "b": 11.023, "c": 5.686}, "sites": [["Bi", "4a", 0.0139, 0.111, 0], ["I", "4a", -0.0007, 0.3698, 0.4733], ["O", "4a", 0.1202, 0.2203, 0.3843], ["O", "4a", 0.16, 0.702, 0.2234], ["O", "4a", 0.2423, 0, 0.7388], ["O", "4a", 0.2453, 0.4353, 0.1377]], "relaxed_in": "PBEsol", "starting_structure": "a measured one from the Crystallography Open Database", "before_relaxation": {"space_group": "Pca2_1", "cell": {"a": 5.658, "b": 11.039, "c": 5.748}, "sites": [["Bi", "4a", 0.0209, 0.1104, 0], ["I", "4a", 0.0023, 0.3671, 0.4755], ["O", "4a", 0.1206, 0.2196, 0.3801], ["O", "4a", 0.152, 0.7021, 0.2179], ["O", "4a", 0.2336, 0.0032, 0.7279], ["O", "4a", 0.2474, 0.4328, 0.1276]]}}, "measured": ["Measured at an unlisted temperature: a = 5.658 Å, b = 11.039 Å and c = 5.748 Å (Nguyen et al., Journal of the American Chemical Society, 2011; COD 4106584). The relaxed volume is 2.3% smaller. In the measured cell, the relaxed fractional coordinates put every atom within 0.07 Å of its measured place."], "notes_on_the_results": {"notes": ["Relaxed BiO(IO₃): space group Pca2_1, 24 atoms in the primitive cell, 14.62 Å³ per atom, 7.57 g/cm³", "Neighbours: Bi has 7 O at 2.28 to 2.77 Å [1 more O at 3.13 Å]. I has 5 O (3 at 1.85 to 1.86 and 2 at 2.46 to 2.50 Å) [IO₃ trigonal pyramid]. O1 has 1 I at 1.85 Å and 2 Bi at 2.47 and 2.57 Å. O2 has 1 I at 1.86 Å and 1 Bi at 2.77 Å (I–O–Bi 126°). O3 has 4 Bi at 2.28 to 2.45 Å. O4 has 2 I at 1.85 and 2.46 Å (135° apart). The shortest Bi–Bi distance is 3.72 Å.", "The strongest bonds, judged by their lengths, form layers, and the shortest contact between those is I–O at 2.71 Å.", "Formation energy: −0.843 eV per atom, from rhombohedral Bi (space group R-3m), solid I₂ (space group Cmce) and O₂ molecules.", "Magnetism: no moments survive from a start with parallel spins.", "Band gap (PBEsol): 2.26 eV, indirect, from a point near k = (0.39, 0.5, 0) to the zone-boundary point k = (0, 0.5, 0). The least direct gap is 2.50 eV, at a point near k = (0.06, 0.5, 0). Spin–orbit coupling, which is left out, may narrow this gap. In our tests on 266 insulators with bismuth, pooled over methods from PBE and r²SCAN to hybrids and G₀W₀, it took 0.45 eV off the gap in the median, and up to 1.7. Here k is in the reciprocal axes of the conventional cell."]}, "run_times": {"this_calculation": ["VASP, PBEsol single point (24 atoms, 18 k-points, spin-polarised, light settings): 3.0 min on 32 vCPUs (AMD EPYC).", "The learned potential PET-OMat, finite-difference Hessian to precondition DFT's relaxation, 2 runs (24 atoms): 10 to 13 s each on 4 vCPUs (AMD EPYC).", "VASP, PBEsol relaxation, 2 runs (24 atoms): 5.0 min (18 k-points, 5 steps) and 5.6 min (64 k-points, 3 steps) on 32 vCPUs (AMD EPYC).", "VASP, PBEsol single point with band energies (24 atoms, 24 k-points, bands at 152 k-points): 8.3 min on 32 vCPUs (AMD EPYC).", "Together these used 12 vCPU-hours."]}}